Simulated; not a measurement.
{"formula": "SrSiO3", "space_group": "P2_1/c", "property": "point defect", "of": {"defect": "O vacancy", "site": ["O", "4e", 0.3979, 0.629, 0.5471]}, "method": {"name": "HSE06 supercell at one k-point, with the atoms held where r²SCAN left them after a search in PBEsol, and corrected for its size", "program": "VASP 6.6.1, with our DFT code for the band gap and the permittivities, and pydefect 0.10.1 for the correction", "known_error": "Seven anion vacancies' levels were 0.5 eV from measured ones on average."}, "notes": ["Only the nearest neighbours are listed, so longer bonds may be left out.", "The remaining notes are on the crystal's structure and ground state.", "The measured crystal that matches it was made under high pressure, and may be only metastable at normal pressure.", "A real form can lie above another if it is made at high pressure or temperature. DFT can also misrank two forms, as r²SCAN puts rutile above anatase, and hcp Co above bcc.", "The gap in r²SCAN is typically 20 to 30% too narrow, by our tests."], "caution": "Some of these results are doubtful; see the notes after them.", "values": {"host_band_gap_eV": 6.51, "stable_charges": [2, 0], "further_charges_may_be_stable": true, "transition_levels": [{"charges": "+2/0", "above_valence_band_eV": 3.59, "below_conduction_band_eV": 2.92}]}, "structure": {"cell": {"a": 7.476, "b": 6.079, "c": 13.487, "beta": 117}, "sites": [["Sr", "4e", 0.2151, 0.0994, 0.1256], ["Sr", "4e", 0.2565, 0.5907, 0.3404], ["Si", "4e", 0.1586, 0.0881, 0.4081], ["Si", "4e", 0.4505, 0.6498, 0.1183], ["O", "4e", 0.0122, 0.6163, 0.8529], ["O", "4e", 0.0564, 0.176, 0.8997], ["O", "4e", 0.3072, 0.0898, 0.3441], ["O", "4e", 0.318, 0.0596, 0.5422], ["O", "4e", 0.3979, 0.629, 0.5471], ["O", "4e", 0.4333, 0.6737, 0.2312]], "relaxed_in": "r²SCAN", "starting_structure": "a measured one from the Crystallography Open Database"}, "ground_state": {"method": "r²SCAN", "program": "our DFT code", "energy_above_hull_meV_per_atom": 26, "magnetic_order": "none"}, "notes_on_the_results": {"notes": ["Charges from +2 to 0 were calculated, in a supercell of 80 atoms whose images lie 9.6 Å apart. There, at one mean-value k-point, away from Γ, VASP relaxed eight defect structures with PBEsol, and then, with r²SCAN, the best at each charge that the defect held. A relaxation stops, often at its first step in the second functional, once it is predicted to gain under 4 meV more in the first or 8 meV in the second, and that gain is counted. One that runs out of steps may have up to 50 meV left. The size correction (after Kumagai and Oba) uses a static permittivity of 7.5 to 10.2 by axis. Of three sites it is on the one that is lowest at a charge of +2, by 0.82 and 2.00 eV in PBEsol. Its other charges were started only there, and on another site its levels may differ. Of the six sites that O has, only three were calculated.", "VASP then ran HSE06 on three of the defect's structures and on the perfect cell, with the atoms held. Those are the states that were stable in r²SCAN or might become so, and the hybrid hasn't tested any other charge. The valence-band top is the perfect cell's highest level, moved by r²SCAN's step from its k-point to the true top, and the gap of 6.5 eV is HSE06's by our DFT code.", "As the Fermi level rises through the gap, the defect's charge goes from +2 to 0. (+2/0) lies 3.59 eV above the valence-band top and 2.92 eV below the conduction-band bottom. It takes more than one electron at once (negative U), and there the charge +1 lies 0.51 eV higher. No negative state was found to be stable in the gap.", "Counting from the valence-band top, the study from r²SCAN's energies, in the same gap, has (+2/0) at 3.55 eV.", "At a charge of +2, one Si atom nearby moves 1.1 Å away from the site, and then has 4 O at 1.57 to 1.74 Å. At a charge of 0, its nearest Si (at first 1.59 Å away) moves about 0.25 Å inwards.", "No run was made at a negative charge, since the search stops where PBEsol shows no level of the defect's own for more electrons, so such a state isn't ruled out.", "HSE06 often makes so wide a gap too narrow, by a few tenths of an eV or, in the widest, by over 2 eV, so levels may lie further from one edge or both than is given, and one just inside the true gap may be missed.", "The remaining notes are on the crystal's structure and ground state.", "The crystal lies 26 meV per atom above another structure of this formula, a measured one (COD 2006166) in space group C2/c."]}, "run_times": {"this_property": ["Our DFT code, r²SCAN single point (40 atoms, 18 k-points): 12 s on 4 vCPUs (AMD EPYC 9R45).", "Our DFT code, HSE06 single point with band energies (40 atoms, 12 k-points, bands at 1 k-point): 93 s on 16 vCPUs (Intel Xeon).", "Our DFT code, r²SCAN single point with band energies (40 atoms, 36 k-points, bands at 4 k-points): 27 s on 4 vCPUs (Intel Xeon 6975P-C).", "Our DFT code, r²SCAN DFPT Γ-point phonons, permittivity and Born charges with their ground state (40 atoms, 18 k-points, further k-points of its own for the field's response): 2.2 min on 16 vCPUs (AMD EPYC).", "pydefect, finite-size charge corrections, 10 runs: 2 to 4 s each on 4 vCPUs, summing to 27 s.", "Its runs, timed or not, include those on the perfect crystal, and the semilocal search for the defect's structures."]}}